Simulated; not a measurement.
{"formula": "Cd3Se2S", "space_group": "Cc", "property": "point defect", "of": {"defect": "F on Se's site", "site": ["Se", "4a", 0.3814, 0.2524, 0.6327]}, "method": {"name": "HSE06 supercell at one k-point, with the atoms held where r²SCAN+rVV10 left them after a search in PBEsol, and corrected for its size", "program": "VASP 6.6.1, with our DFT code for the band gap and the permittivities, and pydefect 0.10.1 for the correction", "known_error": "Twenty donors' levels were 0.13 eV from measured ones on average, but the eight deeper than 0.1 eV were 0.3 off and the worst 1.2."}, "notes": ["Only the nearest neighbours are listed, so longer bonds may be left out.", "A shallow level's depth isn't the hybrid's own, since the model takes its mass and permittivity from the study in r²SCAN.", "The remaining notes are on the crystal's structure and ground state.", "The gap in r²SCAN+rVV10 is typically 20 to 30% too narrow, by our tests."], "structure": {"cell": {"a": 7.366, "b": 12.766, "c": 7.362, "beta": 109.42}, "sites": [["Cd", "4a", 0, 0.0779, 0], ["Cd", "4a", 0.0025, 0.2439, 0.5121], ["Cd", "4a", 0.0154, 0.4163, 0.0131], ["Se", "4a", 0.3802, 0.084, 0.1332], ["Se", "4a", 0.3814, 0.2524, 0.6327], ["S", "4a", 0.3809, 0.4185, 0.1338]], "relaxed_in": "r²SCAN+rVV10", "starting_structure": "a calculated one from the Alexandria database"}, "values": {"host_band_gap_eV": 1.69, "stable_charges": [1, 0], "transition_levels": [{"charges": "+1/0", "above_valence_band_eV": 1.67, "below_conduction_band_eV": 0.02, "kind": "shallow donor"}]}, "ground_state": {"method": "r²SCAN+rVV10", "program": "our DFT code", "energy_above_hull_meV_per_atom": 3, "magnetic_order": "none"}, "notes_on_the_results": {"notes": ["Charges from +1 to −1 were calculated, in a supercell of 48 atoms whose images lie 11.2 Å apart. There, at one mean-value k-point, away from Γ, VASP relaxed eight defect structures with PBEsol, and then, with r²SCAN+rVV10, the best at each charge that the defect held. A relaxation stops, often at its first step in the second functional, once it is predicted to gain under 4 meV more in the first or 8 meV in the second, and that gain is counted. One that runs out of steps may have up to 50 meV left. The size correction (after Kumagai and Oba) uses a static permittivity of 9.6. Of two sites it is on the one that is lowest at a charge of +1, by 0.01 eV in PBEsol. Its other charges were started only there, and on another site its levels may differ.", "VASP then ran HSE06 on three of the defect's structures and on the perfect cell, with the atoms held. Those are the states that were stable in r²SCAN or might become so, and the hybrid hasn't tested any other charge. The valence-band top is the perfect cell's highest level, moved by r²SCAN's step from its k-point to the true top, and the gap of 1.7 eV is HSE06's by our DFT code.", "As the Fermi level rises through the gap, the defect's charge goes from +1 to 0. (+1/0) is shallow: no deeper state of its electron was found, and a hydrogen-like model with a calculated band mass of 0.13 free-electron masses binds it by roughly 0.019 eV. No negative state was found to be stable in the gap (though the crossing (+1/−1) lies only 0.20 eV inside the conduction band).", "Counting from the valence-band top, the study from r²SCAN+rVV10's energies, in the same gap, has (+1/0) shallow, about 0.019 eV from the conduction-band bottom by a hydrogen-like model.", "At a charge of +1, it has 4 Cd at 2.50 to 2.62 Å, where Se had 4 Cd at 2.64 Å.", "At a charge of −1 the extra electrons spread widely from each of the search's usual starting structures that settled in PBEsol, whose conduction band lies too low. So two distorted starting structures were relaxed again at a k-point where that band lies 0.69 eV higher. The lowest structure that kept those electrons localised was relaxed in r²SCAN+rVV10 at the usual k-point, and kept them there too."]}, "run_times": {"this_property": ["Our DFT code, r²SCAN single point, 2 runs (12 atoms): 14 s (3×3×3 k-mesh) and 37 s (5×5×5 k-mesh) on 4 vCPUs (AMD EPYC).", "Our DFT code, r²SCAN single point with band energies (12 atoms, 3×3×3 k-mesh, bands at 78 k-points): 16 s on 16 vCPUs (AMD EPYC).", "Our DFT code, r²SCAN single point with band energies, 2 runs (12 atoms): 17 s (4×4×4 k-mesh, bands at 4 k-points) and 18 s (3×3×3 k-mesh, bands at 11 k-points) on 4 vCPUs (AMD EPYC).", "Our DFT code, HSE06 single point with band energies (12 atoms, 60 k-points, bands at 1 k-point): 3.4 min on 16 vCPUs (AMD EPYC).", "Our DFT code, r²SCAN DFPT Γ-point phonons, permittivity and Born charges with their ground state (12 atoms, 80 k-points, 6×6×6 k-mesh for the density and further k-points of its own for the field's response): 5.8 min on 16 vCPUs (AMD EPYC).", "pydefect, finite-size charge corrections, 10 runs: 1 to 3 s each on 4 vCPUs, summing to 19 s.", "Its runs, timed or not, include those on the perfect crystal, and the semilocal search for the defect's structures."]}}